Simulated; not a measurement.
{"subject": "Si₃Ge with Te on 4.17% of the Si sites (1.5×10²¹ cm⁻³)", "series": ["Dopants on 4.17% of the Si sites of Si₃Ge (1.5×10²¹ cm⁻³)", "Te on Si in Si₃Ge"], "host": {"name": "Si₃Ge", "space_group": "P-4m2", "conventional_vectors_ang": {"a": [0.0, -3.886, 0.0], "b": [3.886, 0.0, 0.0], "c": [0.0, 0.0, 5.493]}, "about": "Its lattice was relaxed beforehand in our DFT code, with r²SCAN. It's an ordered model of an alloy whose real crystals are usually disordered.", "conduction_edge_at": "M", "valence_edge_at": "Γ"}, "cell": {"about": "One neutral dopant in a periodic cell with the undoped lattice, so the dopants form an ordered array, all of them substitutional, with no pairs, clusters or compensating defects. It doesn't show whether so much can be dissolved, or how much of it would be active in a real sample. In particular, one neutral dopant can't form a negative DX centre by taking another's electron.", "formula": "Ge8Si23Te", "nearest_dopants_apart_ang": 9.5, "vectors_ang": [[0.0, 7.771, 5.493], [7.771, 0.0, -5.493], [0.0, 7.771, -5.493]]}, "structure": {"method": "r²SCAN in VASP 6.6.1 (our patched build), on a k-mesh of 3×3×3, through Γ, with our own optimiser. PBEsol first relaxed 12 starts with no symmetry in a cell of 64 atoms: the dopant on each of the 2 distinct sites, and on the best one or two, with its neighbours moved out or in, with a bond broken in either of two ways, and shaken. r²SCAN then relaxed the lowest few there, each with the symmetry that it nearly had, and the best once more with no symmetry and a bond stretched. The lowest, and up to three others that might be lower at this concentration, were then relaxed in this cell. A form with less symmetry is taken only if it's lower by about 0.03 eV. In r²SCAN, a dopant whose valence differs from the replaced atom's began with a moment, and unless one is given lost it, or was lower without it. A hybrid's own relaxation, which wasn't run, might trap a carrier that this leaves free.", "known_error": "The search can miss a lower form for a dopant with two or more spare electrons. ", "site": "Si 2g, beside 2 Si and 2 Ge", "point_group": "mm2", "keeps_the_site's_symmetry": true, "dopant's_move_ang": 0.01, "bonds_ang": ["Si 2.649", "Si 2.649", "Ge 2.727", "Ge 2.727"], "the_replaced_atom's_bonds_ang": ["Si 2.362", "Si 2.362", "Ge 2.396", "Ge 2.396"], "atoms_near_the_dopant_ang": ["Te 0.000 0.000 0.000", "Si 2.186 0.000 1.497", "Si -2.185 0.000 1.497", "Ge 0.000 -2.206 -1.603", "Ge 0.000 2.206 -1.603", "Si 1.953 -1.976 2.704", "Si -1.953 1.976 2.704", "Si 1.953 1.976 2.704", "Si -1.953 -1.976 2.704", "Si 0.000 3.936 0.020", "Si 0.000 -3.936 0.020", "Si 3.937 0.000 -0.029", "Si -3.937 0.000 -0.029", "Si -1.991 -1.950 -2.860", "Si 1.991 -1.950 -2.860", "Si -1.991 1.950 -2.860", "Si 1.991 1.950 -2.860"], "other_forms": [{"energy_over_it_eV": 0.25, "site": "Si 1c, beside 4 Si", "point_group": "-42m", "keeps_the_site's_symmetry": true, "dopant's_move_ang": 0.0, "bonds_ang": ["Si 2.659", "Si 2.659", "Si 2.659", "Si 2.659"]}], "notes": ["Another site or form lies close, and the other methods might prefer it."]}, "lattice_strain": {"method": "r²SCAN in VASP 6.6.1 (our patched build): the doped cell's stress, less the undoped cell's and corrected for the plane waves' cutoff and the forces left on its atoms, over the host's stiffness. This is the strain that would free the cell, to first order, averaged over the dopant's orientations. It includes the free carriers' own effect. The bands below are at the undoped lattice, and the gap's further change is the undoped host's under this strain, in r²SCAN.", "known_error": "Against measured lattices, for 17 dopants in Si, Ge, diamond, GaAs, GaSb and two oxides, the median error in the strain over the dopants' density was 0.25 Å³, or 9%, with every sign right, which passed our check. In those oxides, Nb's in SrTiO₃ was 1% too large, and Sn's in In₂O₃ 37% too small. It has no layered host. ", "mean_linear_strain_percent": 0.606, "by_axis_percent": {"across c": 0.575, "along c": 0.666}, "linear_strain_over_the_dopants'_density_ang3": 4.02, "gap's_further_change_eV": 0.031}, "bands": {"method": "Each method is a self-consistent run in VASP 6.6.1 (our patched build) on the structure above, with a Gaussian smearing of 0.08 eV and no spin–orbit coupling. Our own script unfolds its orbitals by projecting them on the host's Bloch states. A doped cell's band edge is where most of the weight of the host's edge state has gone, so the dopant's own states may lie in the gap beyond it. Where the dopant splits degenerate states, an edge or valley is the mean of those that fold onto one k-point of the cell. Changes are from the same cell with no dopant, and an edge's own shift is against the mean potential at the cores of the host's atoms beyond the dopant's neighbours. A share on an atom is that of the weight within all the atoms' spheres. Carriers count as free where over half of their orbital (or 35%, if that gives a whole number of them) lies on the host's few states nearest the edge, or nearly all on its nearest dozen, and the edge itself holds some. Two filled orbitals that share one such state evenly count as one. The plane waves reach 330 eV, with the PAW files Ge_GW, Si_GW and Te_GW. The undoped host's Fermi surface for that many carriers comes from fine k-meshes of its primitive cell, in the same method, at 0 K, and gives the rigid bands' values. The unfolded band's shift and slope at 4 pairs of k-points then give the values with the dopant, and those with the same carriers in a uniform background in its place. Those points lie away from the array's Bragg planes, on HSE06's surface for the nearest of 0.5, 1, 2 or 3 carriers in the cell. An ordered array also slows an orbital just by mixing in the host's states that it folds nearby, as a random alloy wouldn't. So the slope is divided by that which the same mixture of up to 14 of the nearest would have in the rigid bands. The Fermi level and the edges keep the array's repulsion between those states, except among nearly level ones, whose mean is taken. The optical mass is ne²/ε₀ωp², with ωp unscreened, so a measured plasma edge lies lower by about √ε∞. It has no enhancement by phonons. None of these functionals has the carriers' dynamical screening, which narrows a real doped crystal's gap, and only the hybrid has part of their exchange.", "known_error": "The masses missed our check against measured plasma energies: for 10 pairs of host and dopant, HSE06's median error was 32%, and the meta-GGAs' 19 to 34%. In HSE06, Mo in In₂O₃ got no mass, and counts as a miss. P in Ge was within 1%, Sn in In₂O₃ about 10% too light, C in GaAs 45% too heavy, and Nb in SrTiO₃ 65% too light. Two labs' masses for Al in ZnO themselves differ by a factor of 1.8. The rise of the absorption edge, or of the Fermi level over the valence edge, missed our check: for 10 donors in oxides and GaN, HSE06's was always above the measured one, by a median of 0.24 eV, or 82%, and the meta-GGAs' by 0.23 to 0.29 eV. It had the right order in 39 of the 41 pairs of one lab's samples that differ by over 0.05 eV. The gap's narrowing by carriers missed our check: for Si in β-Ga₂O₃ and Zn in GaAs, HSE06 gave only about 12% of that inferred from measurements, and the meta-GGAs about 5%. In our tests on F in ZnO and Al in Si, a cutoff of 620 eV with finer grids moved the meta-GGAs' change of gap, Fermi level and mass by at most 1%. For Al in 54 atoms of Si, a finer k-mesh moved HSE06's by 3%, 1% and under 1%. The array's shape matters. For 147 dopants in two shapes of cell, scaled to one concentration, r²SCAN's change of gap differed by a median of 0.012 eV (28% of it), and for one in ten by over 0.04 eV, or more than its own size. Between two shapes of cell, for 120 donors and acceptors in r²SCAN, the dopant's effect on the Fermi level differed by a median of 0.006 eV (2% of its depth), and for one in ten by over 0.04 eV (9%). Its effect on the mass differed by under 4% of the mass for nine in ten.", "HSE06, a screened hybrid": {"k_mesh": "2×2×2, shifted off Γ", "spin": "It was run without spin.", "outcome": "Each dopant gives 2 free electrons to the host's conduction band, or 3.0×10²¹ cm⁻³.", "undoped_gap_eV": 0.905, "gap_change_eV": -0.01, "conduction_edge": {"shift_eV": -0.189, "weight_kept_percent": 93, "on_the_dopant_percent": 4.4}, "valence_edge": {"shift_eV": -0.179, "weight_kept_percent": 94, "on_the_dopant_percent": 5.5}, "next_valleys": [{"band": "conduction", "at": "0.33 of the way from Γ to Z", "from_the_edge_when_undoped_eV": 0.18, "change_eV": -0.194}], "free_electrons": {"undoped_in_a_uniform_background": {"gap_change_eV": -0.111, "fermi_level_above_the_conduction_edge_eV": 0.746, "optical_mass_in_electron_masses": 0.421, "unscreened_plasma_energy_eV": 3.14}, "undoped_with_rigid_bands": {"fermi_level_above_the_conduction_edge_eV": 0.723, "optical_mass_in_electron_masses": 0.432, "optical_mass_by_axis": {"across c": 0.413, "along c": 0.478}, "unscreened_plasma_energy_eV": 3.1, "states_at_the_fermi_level_per_eV_cm3": 9.5e+21}}, "notes": ["We couldn't follow the unfolded band at the sampled k-points, where the dopant mixes strongly with it or another band crosses it, so it's given no Fermi level or mass."]}, "r²SCAN, a meta-GGA": {"k_mesh": "6×6×6, shifted off Γ", "spin": "It was started with a moment, and lost it.", "outcome": "Each dopant gives 2 free electrons to the host's conduction band, or 3.0×10²¹ cm⁻³.", "undoped_gap_eV": 0.553, "gap_change_eV": 0.07, "conduction_edge": {"shift_eV": -0.121, "weight_kept_percent": 89, "on_the_dopant_percent": 3.9, "split_between": [{"shift_eV": -0.752, "weight_percent": 9}, {"shift_eV": -0.121, "weight_percent": 89}]}, "valence_edge": {"shift_eV": -0.192, "weight_kept_percent": 92, "on_the_dopant_percent": 5.7}, "next_valleys": [{"band": "conduction", "at": "0.33 of the way from Γ to Z", "from_the_edge_when_undoped_eV": 0.189, "change_eV": -0.181}], "free_electrons": {"undoped_in_a_uniform_background": {"gap_change_eV": -0.017, "fermi_level_above_the_conduction_edge_eV": 0.711, "optical_mass_in_electron_masses": 0.448, "unscreened_plasma_energy_eV": 3.05}, "undoped_with_rigid_bands": {"fermi_level_above_the_conduction_edge_eV": 0.718, "optical_mass_in_electron_masses": 0.451, "optical_mass_by_axis": {"across c": 0.428, "along c": 0.507}, "unscreened_plasma_energy_eV": 3.03, "states_at_the_fermi_level_per_eV_cm3": 9.8e+21}, "rigid_bands'_change_with_spin_orbit_coupling": {"fermi_level's_depth_eV": 0.0, "optical_mass_percent": 0}}, "notes": ["We couldn't follow the unfolded band at the sampled k-points, where the dopant mixes strongly with it or another band crosses it, so it's given no Fermi level or mass."]}, "TASK, a meta-GGA made for band gaps": {"k_mesh": "6×6×6, shifted off Γ", "spin": "It was started with a moment, and lost it.", "outcome": "Each dopant gives 2 free electrons to the host's conduction band, or 3.0×10²¹ cm⁻³.", "undoped_gap_eV": 0.756, "gap_change_eV": 0.029, "conduction_edge": {"shift_eV": -0.172, "weight_kept_percent": 91, "on_the_dopant_percent": 4.2}, "valence_edge": {"shift_eV": -0.201, "weight_kept_percent": 93, "on_the_dopant_percent": 5.6}, "next_valleys": [{"band": "conduction", "at": "0.33 of the way from Γ to Z", "from_the_edge_when_undoped_eV": 0.254, "change_eV": -0.207}], "free_electrons": {"undoped_in_a_uniform_background": {"gap_change_eV": -0.074, "fermi_level_above_the_conduction_edge_eV": 0.822, "optical_mass_in_electron_masses": 0.448, "unscreened_plasma_energy_eV": 3.05}, "undoped_with_rigid_bands": {"fermi_level_above_the_conduction_edge_eV": 0.806, "optical_mass_in_electron_masses": 0.454, "optical_mass_by_axis": {"across c": 0.429, "along c": 0.515}, "unscreened_plasma_energy_eV": 3.02, "states_at_the_fermi_level_per_eV_cm3": 9.1e+21}}, "notes": ["We couldn't follow the unfolded band at the sampled k-points, where the dopant mixes strongly with it or another band crosses it, so it's given no Fermi level or mass."]}, "LAK, a meta-GGA made for gaps and bonding": {"k_mesh": "6×6×6, shifted off Γ", "spin": "It was started with a moment, and lost it.", "outcome": "Each dopant gives 2 free electrons to the host's conduction band, or 3.0×10²¹ cm⁻³.", "undoped_gap_eV": 0.929, "gap_change_eV": 0.01, "conduction_edge": {"shift_eV": -0.162, "weight_kept_percent": 95, "on_the_dopant_percent": 5.6}, "valence_edge": {"shift_eV": -0.172, "weight_kept_percent": 95, "on_the_dopant_percent": 5.5}, "next_valleys": [{"band": "conduction", "at": "0.33 of the way from Γ to Z", "from_the_edge_when_undoped_eV": 0.156, "change_eV": -0.17}], "free_electrons": {"undoped_in_a_uniform_background": {"gap_change_eV": -0.006, "fermi_level_above_the_conduction_edge_eV": 0.664, "optical_mass_in_electron_masses": 0.467, "unscreened_plasma_energy_eV": 2.99}, "undoped_with_rigid_bands": {"fermi_level_above_the_conduction_edge_eV": 0.673, "optical_mass_in_electron_masses": 0.469, "optical_mass_by_axis": {"across c": 0.444, "along c": 0.528}, "unscreened_plasma_energy_eV": 2.98, "states_at_the_fermi_level_per_eV_cm3": 9.9e+21}}, "notes": ["We couldn't follow the unfolded band at the sampled k-points, where the dopant mixes strongly with it or another band crosses it, so it's given no Fermi level or mass."]}, "agreement": "The methods agree on the number of free carriers. At the undoped lattice the gap narrows in HSE06, and widens in r²SCAN, TASK and LAK."}, "run_times": ["PBEsol relaxation of a doped cell in VASP, 12 runs (64 atoms): 168 to 737 s each on 8 vCPUs (AMD EPYC, Intel Xeon).", "r²SCAN relaxation of a doped cell in VASP, 4 runs (64 atoms): 515 to 1,767 s each on 32 vCPUs (AMD EPYC, Intel Xeon).", "r²SCAN relaxation of a doped cell in VASP, 2 runs (32 to 64 atoms): 103 to 550 s each on 16 vCPUs (AMD EPYC, Intel Xeon).", "r²SCAN relaxation of a doped cell in VASP, 2 runs (32 atoms): 144 to 262 s each on 8 vCPUs (AMD EPYC, Intel Xeon).", "r²SCAN bands of the doped cell in VASP (32 atoms): 390 s on 16 vCPUs (AMD EPYC).", "r²SCAN stress of the doped cell in VASP (32 atoms): 1,045 s on 16 vCPUs (Intel Xeon).", "r²SCAN stress of the undoped cell in VASP (32 atoms): 697 s on 8 vCPUs (AMD EPYC).", "r²SCAN bands of the doped cell in VASP (32 atoms): 496 s on 32 vCPUs (AMD EPYC).", "r²SCAN bands of the undoped cell in VASP (32 atoms): 268 s on 16 vCPUs (AMD EPYC).", "r²SCAN bands of the undoped cell with carriers in a uniform background in VASP (32 atoms): 411 s on 16 vCPUs (Intel Xeon).", "TASK bands of the doped cell in VASP (32 atoms): 848 s on 32 vCPUs (AMD EPYC).", "TASK bands of the undoped cell in VASP (32 atoms): 272 s on 16 vCPUs (Intel Xeon).", "TASK bands of the undoped cell with carriers in a uniform background in VASP (32 atoms): 411 s on 16 vCPUs (Intel Xeon).", "LAK bands of the doped cell in VASP (32 atoms): 599 s on 32 vCPUs (Intel Xeon).", "LAK bands of the undoped cell in VASP (32 atoms): 385 s on 16 vCPUs (AMD EPYC).", "LAK bands of the undoped cell with carriers in a uniform background in VASP (32 atoms): 360 s on 16 vCPUs (AMD EPYC).", "HSE06 bands of the doped cell in VASP (32 atoms): 545 s on 16 vCPUs (AMD EPYC).", "HSE06 bands of the undoped cell in VASP (32 atoms): 554 s on 16 vCPUs (Intel Xeon).", "HSE06 bands of the undoped cell with carriers in a uniform background in VASP (32 atoms): 717 s on 16 vCPUs (AMD EPYC)."]}